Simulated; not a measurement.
{"formula": "NbW3Mo2", "space_group": "Imma", "property": "plasma frequency and Fermi velocity", "method": {"name": "r²SCAN", "program": "The DFT code and BoltzTraP2 26.3.1", "known_error": "In our tests on 28 metals, its plasma frequencies missed the measured ones by 13% in the median and were mostly too high, most of all in the magnets Fe and FeSn, at 1.7 and 2.6 times the measured."}, "notes": ["BoltzTraP2 interpolated the bands from 9708 irreducible k-points. The sums over the Fermi surface are at 300 K, without spin–orbit coupling. The plasma frequency is Drude's, unscreened. All electrons are taken to have one mean free path λ, which isn't calculated. Correlations that make electrons heavier are left out."], "structure": {"cell": {"a": 4.487, "b": 9.555, "c": 9.017}, "sites": [["Nb", "4e", 0, 0.25, 0.1246], ["W", "4e", 0, 0.25, 0.6256], ["W", "8h", 0, 0.0827, 0.8729], ["Mo", "8h", 0, 0.0807, 0.377]], "relaxed_in": "r²SCAN", "starting_structure": "a calculated one from the Alexandria database"}, "values": {"plasma_frequency_eV": 6.81, "rms_fermi_velocity_1e5_m_per_s": 8.26, "resistivity_times_mean_free_path_1e-16_ohm_m2": 9.23, "lowest_plasma_frequency_eV": 6.67, "highest_plasma_frequency_eV": 7.03, "resistivity_times_mean_free_path_along_best_axis_1e-16_ohm_m2": 9.07, "resistivity_times_mean_free_path_along_worst_axis_1e-16_ohm_m2": 9.35}, "ground_state": {"method": "r²SCAN", "program": "dft", "energy_above_hull_meV_per_atom": 9, "magnetic_order": "none"}, "notes_on_the_results": {"notes": ["The plasma frequency is 7.03 eV along c, 6.74 along a and 6.67 along b, with a root mean square of 6.81. On their own k-mesh, these sums have 0.42 states per eV and atom at the Fermi level.", "The resistivity times λ is 9.07 × 10⁻¹⁶ Ω m² along c, 9.27 along b and 9.35 along a, with a harmonic mean of 9.23."]}, "run_times": {"this_property": ["r²SCAN single point with band energies, 23 runs (12 atoms, 288 k-points): from 10 s (bands at 72 k-points) to 51 s (bands at 659 k-points) on 16 vCPUs (AMD EPYC), summing to 12 min.", "BoltzTraP2, band interpolation and Boltzmann transport, 4 runs (12 atoms): from 6 s (6 bands, 72 irreducible k-points) to 26 s (7 bands, 1,319 irreducible k-points) on 4 vCPUs (AMD EPYC), summing to 54 s.", "BoltzTraP2, band interpolation and Boltzmann transport, 2 runs (12 atoms, 7 bands): 52 s (3,872 irreducible k-points) and 5.1 min (9,708 irreducible k-points) on 32 vCPUs (AMD EPYC).", "Together these used 6.6 vCPU-hours."]}}